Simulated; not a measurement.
{"formula": "Ca2Au9Ga3", "space_group": "C222", "property": "plasma frequency and Fermi velocity", "method": {"name": "r²SCAN", "program": "The DFT code and BoltzTraP2 26.3.1", "known_error": "In our tests on 28 metals, its plasma frequencies missed the measured ones by 13% in the median and were mostly too high, most of all in the magnets Fe and FeSn, at 1.7 and 2.6 times the measured."}, "notes": ["BoltzTraP2 interpolated the bands from 2547 irreducible k-points. The sums over the Fermi surface are at 300 K, without spin–orbit coupling. The plasma frequency is Drude's, unscreened. All electrons are taken to have one mean free path λ, which isn't calculated. Correlations that make electrons heavier are left out."], "values": {"plasma_frequency_eV": 4.05, "rms_fermi_velocity_1e5_m_per_s": 6.45, "resistivity_times_mean_free_path_1e-16_ohm_m2": 21.2, "lowest_plasma_frequency_eV": 4.0, "highest_plasma_frequency_eV": 4.1, "resistivity_times_mean_free_path_along_best_axis_1e-16_ohm_m2": 19.9, "resistivity_times_mean_free_path_along_worst_axis_1e-16_ohm_m2": 22.2}, "structure": {"cell": {"a": 5.333, "b": 9.974, "c": 9.928}, "sites": [["Ca", "4k", 0.25, 0.25, 0.2417], ["Au", "2a", 0, 0, 0], ["Au", "4k", 0.25, 0.25, 0.5431], ["Au", "4k", 0.25, 0.25, 0.939], ["Au", "8l", 0.2482, 0.4497, 0.7407], ["Ga", "2b", 0, 0.5, 0], ["Ga", "2c", 0.5, 0, 0.5], ["Ga", "2d", 0, 0, 0.5]], "relaxed_in": "r²SCAN", "starting_structure": "a calculated one, made by putting other elements into a structure from the Materials Project or the Crystallography Open Database and relaxing it with the learned potential PET-OMat"}, "ground_state": {"method": "r²SCAN", "program": "dft", "energy_above_hull_meV_per_atom": 41, "magnetic_order": "none"}, "notes_on_the_results": {"notes": ["The plasma frequency is 4.10 eV along b, 4.06 along a and 4.00 along c, with a root mean square of 4.05. On their own k-mesh, these sums have 0.28 states per eV and atom at the Fermi level.", "The resistivity times λ is 19.9 × 10⁻¹⁶ Ω m² along b, 21.7 along a and 22.2 along c, with a harmonic mean of 21.2.", "The remaining notes are on the crystal's structure and ground state.", "The crystal lies 41 meV per atom above another structure of this formula, one from Alexandria in space group C2/c."]}, "run_times": {"this_property": ["r²SCAN single point with band energies, 11 runs (14 atoms, 180 k-points): from 32 s (bands at 65 k-points) to 4.7 min (bands at 1,040 k-points) on 16 vCPUs (Intel Xeon), summing to 26 min.", "BoltzTraP2, band interpolation and Boltzmann transport, 5 runs (14 atoms, 5 bands): from 6 s (65 irreducible k-points) to 44 s (2,547 irreducible k-points) on 4 vCPUs, summing to 78 s.", "Together these used 6.9 vCPU-hours."]}}